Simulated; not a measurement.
{"formula": "Pu3As2N2", "space_group": "C2/m", "property": "magnetic ground state among collinear orders", "method": {"name": "r²SCAN", "program": "dft", "known_error": "On compounds of Ce, Yb and the actinides in our tests, it told rightly whether a magnet has a net moment or is an antiferromagnet in 29 of 41, and gave moments to 30 of 43 that have no magnetic order."}, "notes": ["The moments are spins alone, and a site's is that within a sphere whose radius is about 0.4 of its atom's shortest bond.", "A label such as Pu1 counts that element's sites, in the structure's order.", "The values with spin–orbit coupling rest on a further run, with no atom moved and the spins started along c. All the others leave it out. A small change in an actinide's spin doesn't show that the coupling matters little.", "A partly filled 5f shell has several states in r²SCAN, and a calculation can end in one that is up to 0.1 eV per atom above the lowest, with another gap and another ranking of the magnetic orders. In our tests, r²SCAN's volumes for metals with moments on plutonium ran from 6% too small to 10% too large.", "The moments on plutonium are the spins alone, without the orbital moment, which opposes the spin and is usually as large or larger. The real moments on plutonium, and their order, may be quite different, and in many such metals they vanish. With five 5f electrons plutonium's real moment is about 1 μB at most, and with six it is zero, so a larger spin here doesn't mean a larger real moment.", "DFT can miss strong correlation in the 5f bands of plutonium, so the real states at the Fermi level may be quite different.", "r²SCAN can give a metal moments that are too large, or that the real one lacks, and can choose the wrong order."], "caution": "Some of these results are doubtful; see the notes after them.", "values": {"magnetic_order": "antiferromagnetic", "kind_of_order_is_decided_in_this_method": true, "net_moment_μB_per_formula_unit": 0.0, "site_moments_μB": {"Pu1": [3.53, -3.53], "Pu2": [4.01, -4.01], "As": [0.1, -0.1], "N": [0.27, -0.27]}, "with_spin_orbit": {"sizes_of_spin_moments_μB": {"Pu": {"from": 3.3, "to": 3.79}, "N": 0.24}}, "without_it_on_the_same_k_points": {"sizes_of_spin_moments_μB": {"Pu": {"from": 3.53, "to": 4.01}, "N": 0.27}}, "list_of_orders": [{"order": "the ground state's order (spins opposed in none of the Pu1–Pu2 pairs at 3.58 Å, none of the Pu2–Pu2 pairs at 3.63 Å and all at 4.05 Å)", "energy_meV_per_magnetic_atom": -18.3}, {"order": "parallel spins", "energy_meV_per_magnetic_atom": 0}, {"order": "spins opposed in all of the Pu1–Pu2 pairs at 3.58 Å, all of the Pu2–Pu2 pairs at 3.63 Å and all at 4.05 Å", "energy_meV_per_magnetic_atom": 17.1}]}, "structure": {"cell": {"a": 12.026, "b": 3.876, "c": 6.899, "beta": 120.73}, "sites": [["Pu", "2a", 0, 0, 0], ["Pu", "4i", 0.1929, 0, 0.7455], ["As", "4i", 0.4411, 0, 0.6563], ["N", "4i", 0.1991, 0, 0.0856]], "relaxed_in": "r²SCAN", "starting_structure": "a calculated one from the Alexandria database"}, "ground_state": {"method": "r²SCAN", "program": "dft", "energy_above_hull_meV_per_atom": 9}, "notes_on_the_results": {"notes": ["By their coarse meshes of k-points, the list's energies can be several meV off.", "Spins are parallel out to 3.88 Å, and opposed in all of the Pu2–Pu2 pairs at 4.12 Å and in all of the Pu1–Pu2 pairs at 4.43 Å. The spins form (001) layers 1.5 to 2.9 Å apart, three up and three down.", "This is the lowest state found from 13 collinear starts. The list's distances and energies, per Pu, are from rougher runs with fewer k-points, on the structure relaxed from parallel spins. With the two compared states relaxed and with the full k-points, this state lies 9.9 meV per Pu below parallel spins. The list leaves out further states, from +33 up.", "Spin–orbit coupling takes the ground state's density of states at the Fermi level from 0.52 to 0.63 per eV per atom."]}}